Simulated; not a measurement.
{"formula": "C11H18O4", "space_group": "P2_1", "property": "orbital make-up of the electronic states", "method": {"name": "r²SCAN+rVV10, with Löwdin's projections of the states", "program": "our DFT code", "known_error": "In our tests on 61 crystals, our DFT code and VASP agreed within 0.05 eV on a centre and 1 point on a share nine times in ten, but another choice of orbitals often changes a share by 10 to 60% of itself, and typically moves a centre by 0.1 eV, or by 0.3 for an early metal's d and 0.7 for a metal's p."}, "notes": ["Our DFT code projects the states on free atoms' orbitals, made orthogonal by Löwdin's method, and our own script averages over energy, so counts and shares are approximate.", "A shell's centre is the mean energy of the middle 80% of its filled states, over all its element's atoms, and its marks are the means around their 10% and 90% points. Its count includes its share of the bonds, so a formally empty shell has one too.", "What a shell has below the lowest energy that is counted, as in the 2s bands of N, O and F, is left out, so its count can be short.", "Energies are from the valence-band top, and states are counted down to −12 eV. A shell may have gaps between its marks, so its centre is a mean and needn't be a level. Weight in a distant band can pull a mark far out, and the centre too.", "The shares of the highest filled and the lowest empty state are means over any states that are degenerate with them. Those within 0.3 eV can differ, since a flatter band nearby can outweigh that state.", "The rest of the states lies in shells that aren't named, such as most elements' outer s, or in no orbital, as between the atoms.", "The remaining notes are on the crystal's structure and ground state.", "In a crystal of molecules, the gap in r²SCAN+rVV10 was typically 35 to 45% narrower than by G₀W₀ in our tests."], "caution": "The crystal's structure or ground state is in some doubt; see the notes after the results.", "structure": {"cell": {"a": 6.287, "b": 9.233, "c": 9.171, "beta": 90.21}, "sites": [["C", "2a", 0.0373, 0, 0.3904], ["C", "2a", 0.047, 0.1122, 0.1413], ["C", "2a", 0.0846, 0.9761, 0.2324], ["C", "2a", 0.0746, 0.408, 0.5292], ["C", "2a", 0.0809, 0.0816, 0.979], ["C", "2a", 0.3136, 0.9183, 0.2064], ["C", "2a", 0.2985, 0.0145, 0.9482], ["C", "2a", 0.3371, 0.7869, 0.3019], ["C", "2a", 0.3437, 0.8833, 0.0449], ["C", "2a", 0.3203, 0.9772, 0.7874], ["C", "2a", 0.4532, 0.6994, 0.5295], ["H", "2a", 0.0248, 0.3931, 0.8092], ["H", "2a", 0.1009, 0.0984, 0.4388], ["H", "2a", 0.0722, 0.1851, 0.9204], ["H", "2a", 0.1202, 0.6445, 0.8439], ["H", "2a", 0.1081, 0.428, 0.4151], ["H", "2a", 0.1675, 0.5508, 0.143], ["H", "2a", 0.1402, 0.3137, 0.1443], ["H", "2a", 0.1389, 0.3097, 0.5769], ["H", "2a", 0.2095, 0.8914, 0.7564], ["H", "2a", 0.2376, 0.794, 0.0151], ["H", "2a", 0.2844, 0.0713, 0.719], ["H", "2a", 0.2951, 0.6897, 0.5767], ["H", "2a", 0.4283, 1.0001, 0.2421], ["H", "2a", 0.4154, 0.0983, 0.9765], ["H", "2a", 0.4309, 0.2328, 0.389], ["H", "2a", 0.4812, 0.941, 0.7621], ["H", "2a", 0.5064, 0.8461, 0.0249], ["H", "2a", 0.5034, 0.0963, 0.5196], ["O", "2a", 0.0905, 0.4919, 0.0718], ["O", "2a", 0.1859, 0.2231, 0.1901], ["O", "2a", 0.2525, 0.6703, 0.2784], ["O", "2a", 0.4506, 0.8132, 0.4213]], "relaxed_in": "r²SCAN+rVV10", "starting_structure": "a measured one from the Crystallography Open Database"}, "values": {"filled_shells": {"C 2p": {"electrons_per_atom": 2.8, "centre_eV": -4.38, "lower_mark_eV": -8.4, "upper_mark_eV": -1.1}, "H 1s": {"electrons_per_atom": 0.7, "centre_eV": -4.79, "lower_mark_eV": -9.4, "upper_mark_eV": -1.8}, "O 2p": {"electrons_per_atom": 4.6, "centre_eV": -3.57, "lower_mark_eV": -7.7, "upper_mark_eV": -0.7}}, "shares_within_0.3_eV_of_the_valence_band_top_percent": {"O 2p": 48, "C 2p": 44, "H 1s": 6, "the rest": 2}, "shares_within_0.3_eV_of_the_conduction_band_bottom_percent": {"C 2p": 61, "O 2p": 27, "H 1s": 4, "the rest": 8}, "shares_of_the_highest_filled_state_percent": {"O 2p": 62, "C 2p": 28, "H 1s": 8, "the rest": 2}, "shares_of_the_lowest_empty_state_percent": {"C 2p": 69, "O 2p": 18, "H 1s": 4, "the rest": 8}}, "ground_state": {"method": "r²SCAN+rVV10", "program": "our DFT code", "energy_above_hull_meV_per_atom": 156, "magnetic_order": "none"}, "notes_on_the_results": {"notes": ["The remaining notes are on the crystal's structure and ground state.", "Its volume ends 11% smaller and its cell's a ends 8% shorter than in the measured structure from which it began. The calculation leaves out thermal and zero-point expansion."]}, "run_times": {"this_property": ["Our DFT code, r²SCAN+rVV10 single point with density of states (66 atoms, 36 k-points, 324-point k-mesh for the density of states): 2.1 min on 16 vCPUs (AMD EPYC)."]}}